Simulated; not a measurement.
{"film": "Rh", "face": "Rh(111)", "precursor": "RhCp(CO)2", "co_reactants": ["O2", "NH3"], "abbreviations": {"CpH": "cyclopentadiene, C5H6", "Cp": "cyclopentadienyl, C5H5"}, "about": "A calculated cycle of thermal atomic layer deposition (ALD), in growth on one face of the film itself, so it says nothing of nucleation on another material. Its values are calculated, and use a measurement only where they say so. The precursor and the process may never have been tried, and volatility wasn't calculated. * marks an adsorbed species, (g) a gas and (s) a solid. Formulas show which atoms are joined, and no multiple bonds.", "caveat": "In rev-vdW-DF2's tests of this slab with Cl, CO and an adatom, a finer k-mesh than the energies' moved an energy of adsorption by up to 0.01 eV (0.6%), a wider cell (where the site was the same) by 0.04 eV (2.1%), and more held layers by 0.06 eV (3.0%), where the percentages are of those energies' mean size. The clean slab has no moment in rev-vdW-DF2, but r²SCAN+rVV10 has a magnetic state that is 3 meV an atom lower, which isn't used.", "series": ["Thermal ALD on Rh(111) with O2 and then NH3, in which the metal's precursor changes", "Thermal ALD on Rh(111) from RhCp(CO)2, in which the co-reactant changes", "Thermal ALD from RhCp(CO)2 and O2 and then NH3, in which the film or its face changes"], "conditions": "RhCp(CO)2 at 10 Pa for 2 s, then O2 at 100 Pa for 10 s, then NH3 at 100 Pa for 10 s, each followed by 5 s in vacuum.", "method": {"slab": "The slab was cut from the crystal at rev-vdW-DF2's lattice (a = 3.811 Å), and is 6.6 Å thick, with its lowest 50% of atoms held.", "dft": "Plane-wave PAW DFT in our DFT code. Each adsorbed fragment and each step was calculated alone on a slab about 11 to 14 Å wide. Learned potentials proposed poses and paths, and rev-vdW-DF2 gave the structures and the adsorbates' harmonic vibrations. r²SCAN+rVV10, optB88-vdW and RPBE are single points on those. optB88-vdW is close kin to rev-vdW-DF2, so their agreement shows little. RPBE has no dispersion, and can leave a molecule unbound on those structures, which acts as a false barrier to its landing, so its kinetics means little for bulky precursors.", "network": "The steps were listed by rule: the loss of each ligand, the scissions of small fragments, chosen transfers of H and of ligands, and the ways to volatile products. A step outside that list may be faster. A metal complex or silane that any of our cycles doses is taken only in the pose in which it lands, even where a step makes it on the face. Some have a form that is lower by 0.2 to about 2 eV, so such a step can be far too slow. A larger ligand breaks down only by the one or two routes that a rough search with the learned potential PET-MAD found easiest, and takes H in one order. That choice matters: for one Ru precursor, adding other cycles' carbon fragments cut the growth 7 to 600 times, and the precursor's own deposition thousands of times.", "rates": "Harmonic transition-state theory, on the adsorbates' own modes less a saddle's lowest, with those under 50 cm⁻¹ raised to that, and ideal gases with their full entropy. There's no tunnelling, and equivalent paths count once. Diffusion and a molecule's landing in its adsorbed state are assumed to have no barrier. An atom joins or leaves a solid, with no barrier, as a bare adatom. On a flat face a lone one usually lies well above the solid, so the last ligand may leave more easily at a real step or island. A metal atom can also do so with one of the face's O, as at a kink, and in a further run with one halogen. Either can give etching, which may or may not be real. Where DFT's layers of a compound film's own elements, or of Al or Zn, gather into islands, atoms also pass straight between those and the solids, which can speed etching as well as growth, though a step's values are a lone adatom's. Other atoms first have to leave theirs.", "simulation": "Our own mean-field rate equations, with 15 sites a nm² and nothing fitted to measurements, ran from the clean face for up to 100 cycles. Residues can go on building up for thousands, so even a growth that isn't marked as still changing may later fall, or stop. By-products never return, one with a metal, Si or B but no C or H leaves no faster than its vapour pressure in that functional allows (where it isn't also a reactant, and the calculated solids and 100 Pa of O2 can make it up; RPBE's is often many powers of ten above the others', and can give false etching), and the face keeps its structure. In a cycle, residues stay on top and block the face, and a solid that their chemical potentials favour is only noted. The precursor was also run by itself, on the steps that all its cycles on this face share, and once more with its metal's carbides, nitrides, oxides and phosphides free to grow and one atomic layer of the film within reach. Any carbon of its own can also become graphite, with no barrier, in a third such run, and in no other. In those three its own O, and its N except on a nitride, are crowded as its other fragments are. No other solid has a surface of its own, so the model can miss the growth of an oxide that ends a real window. The cycles ended sooner only where they repeated exactly, or were very slow to integrate. Any others are marked as still changing if their deposit varied by over 5% plus 0.005 atoms a nm² in the last 30, unless they swing. A swing's mean can depend on the time steps. Bare foreign adatoms that are under 1e-20 a site name no solid, unless the face also holds islands of them, or bare carbon chains.", "crowding": "A fragment's binding weakens as in DFT's layers of it, or of one with the same two or more atoms other than H, and steeply beyond the densest, which a small cell can make too sharp for a large ligand. Any other, and NH3, is raised by the layer's spreading pressure times its van der Waals footprint, and if it's volatile by at most its binding. Any attraction in DFT's layers is left out, unless single atoms gather into islands. A gas with a calculated vapour pressure counts as volatile above 1e-4 Pa, a sharp switch that can itself start or stop the growth. Only this cycle's own layers lend their curves, so another cycle on this face may crowd the same fragment differently. A molecule that may lie on top of the layer takes almost no room, so one that evaporates slowly can pile up past a layer. A metal complex's saddle is raised as its reactants are, and any other by the mean of its two sides. There are no hydrogen bonds between unlike species, so NH3 and H2O are hindered too much. In 5678 of our rev-vdW-DF2 calculations of a fragment or a saddle in a layer of another, made after this rule was chosen, the mean rise was 0.52 eV, and 0.80 eV by this rule, whose mean error was 0.50 eV (77% of the rises' mean size). 40% of those layers were of O, CO, Cl or F, and 75% on pure metals. A full layer can jam, since a step's products need their whole size in it, which can give a false lack of growth. Growth can be very sensitive to those sizes: making one residue 7% smaller cut one cycle's a hundredfold, and giving fragments that differ only in H their own sizes, in place of one, moved some onsets by over 200 K, in several functionals alike. The model also assumes that H crowds only H, that bare metal atoms crowd only each other, that a co-reactant's own O, N, halogen, Si, B, Al or Zn species crowd only each other (but for O beside a halide or oxide precursor), and that all the rest crowd each other. In DFT's layers those groups do crowd each other. The assumption stands in for a real layer's defects and for reactions on top of it, so the groups' amounts can add up to more than a real face holds. One further run has a single group. Where a layer was calculated in two cells, and its lone fragment binds more strongly in the wider one than in the narrower, that gain counts as part of the crowding here, also for the fragments that take its curve, and so isn't in the printed steps."}, "checks_against_measurements": ["This model missed our pass mark against published processes (70% of each outcome right, and temperatures within 50 K, better than guessing their median and 75% in order). So did an earlier version, whose cases guided its changes. It ran at its own doses, on flat faces, and is fitted to no case, but wasn't built blind to any. Growth counted, self-limited or not, at any temperature that the paper tried, unless one foreign solid stayed favoured. The figures are rev-vdW-DF2's. Its new cases are too few for a pass. Of 6 processes that grew the metal, it grew it in 3, but all of those are just old cases with one more dose. In 6 that grew an oxide or a nitride, it grew no metal, but nothing else either. For 7 precursors, its temperatures of decomposition were a mean 219 K from the published ones (42% of the absolute temperature; +162 K with its sign), or 120 K (23%; +40 K) if their carbon can become graphite, against 85 K for guessing their median. Many of the published ones are only upper bounds, and one is disputed. On the old cases, which are no test of the changes, it grew the metal in 19 of the 24 that did (RPBE in 4, and rev-vdW-DF2 in 2 if every adsorbate crowds every other), and wrongly in 3 of the 11 that didn't. It was off by 78 K (16%; +58 K) in 18 lowest reported temperatures of growth, against 47 K for guessing, and by 267 K (50%; +255 K) in 8 of decomposition, or 126 K (24%; +37 K) with graphite, against 86 K. Temperatures outside 50 to 650 °C count as those ends, and without graphite 9 of the 15 precursors didn't decompose below 650 °C. Most of the processes that grew the metal burn the ligands of Ru, Rh or Ir, and none confirms the model's growth from a chloride, or of a silicide or an aluminide.", "Against the tabulated enthalpies of 26 whole reactions of 12 precursors (halides, carbonyls and RuO₄), for each molecule of precursor, the mean absolute error was 1.57 eV (47% of the mean size) in rev-vdW-DF2, 1.59 (47%) in r²SCAN+rVV10, 1.94 (57%) in optB88-vdW and 1.76 (52%) in RPBE. Every one was too far uphill in every method, so the methods' spread doesn't show this error. VASP repeated three of them in all but RPBE, and was a further 0.05 to 0.36 eV uphill (2% to 13% of the error). In rev-vdW-DF2, 93 differences between them of over 0.3 eV (5.1 on average) were 15% off, and 95% had the right sign. So rev-vdW-DF2 missed our pass mark (0.5 eV and 15%). For 3 that burn two precursors' ligands, the mean absolute error was 5.53 eV (8.9% of the mean size) in rev-vdW-DF2, 4.46 (7.1%) in r²SCAN+rVV10, 5.67 (9.1%) in optB88-vdW and 4.88 (7.8%) in RPBE. So rev-vdW-DF2 missed our pass mark (the same).", "Against 15 barriers of small molecules on Ru, Rh, Ir and NiAl, derived from measurements (three are those of functionals that match molecular beams, one of them RPBE), the mean absolute error was 0.41 eV (46% of the mean size) in rev-vdW-DF2, 0.50 (55%) in r²SCAN+rVV10, 0.35 (39%) in optB88-vdW and 0.16 (18%) in RPBE. On average rev-vdW-DF2 put the 7 from the gas 0.56 eV (77%) too low, the 5 splittings on the surface 0.29 eV (31%) too low and the 3 recombinations 0.28 eV (22%) too high. In rev-vdW-DF2, 29 differences between them of over 0.2 eV (0.87 on average) were 58% off, and 86% had the right sign. So rev-vdW-DF2 missed our pass mark (0.2 eV and 25%, with differences under 50% off and 85% right in sign). RPBE met it. Trends between faces are barely tested. No measured case had a halogen, a precursor or a large ligand, or was on Mo or a silicide.", "Against 9 binding energies of H, O and small molecules on Ru, Rh and Ir, derived from measurements, the mean absolute error was 0.33 eV (29% of the mean size) in rev-vdW-DF2, 0.49 (43%) in r²SCAN+rVV10, 0.33 (29%) in optB88-vdW and 0.29 (25%) in RPBE. In rev-vdW-DF2, all of them were too strong. RPBE's error is mostly that of NH₃ and two alkanes, which it binds too weakly or not at all. In rev-vdW-DF2, 7 differences between them of over 0.2 eV (0.61 on average) were 25% off, and 100% had the right sign. So rev-vdW-DF2 missed our pass mark (0.2 eV and 25%, with differences under 50% off and 85% right in sign). Trends between faces are barely tested. No measured case had a halogen, a precursor or a large ligand, or was on Mo or a compound."], "this_network": {"fragments": 92, "steps": {"with a saddle": 163, "with an estimated top": 4, "left out for want of a value": 1}, "layers": 18, "left_out": ["CH2* + O* → CH* + OH*"]}, "how_steps_are_given": "Each functional's list is the reaction energy and the barrier (electronic, in eV), and log10 of the rate constant per second at 200, 300 and 400 °C. All are for the bare face, and count from reactants that lie apart, so crowding changes them. A rate is the constant times each reactant's coverage, and a landing's is for one site at its dose's pressure. The bonds and the prefactor are rev-vdW-DF2's, and the prefactor goes with the electronic barrier at 300 °C. The lists of fastest steps rank only scissions, chosen transfers and desorption, and not additions or most other reverse steps, which may be faster.", "cycle": {"simulation": "rev-vdW-DF2's at 275 °C", "outcome": "self-limited growth", "its last cycle's balance for each Rh atom, to two figures, without traces but with side reactions, which an endless supply of gas can make huge": "RhCp(CO)2(g) + 2.9 O2(g) → Rh(s) + 0.57 CpH(g) + 3.1 CO2(g) + 1.1 CO(g) + 0.32 H2(g) + 0.47 H2O(g)", "route": "One closed route along that cycle's net flows, for one unit of Rh. Others run beside it, so its net reaction needn't be the balance. On balance this route takes up no NH3.", "net": {"reaction": "RhCp(CO)2(g) + 23/12 O2(g) → Rh(s) + 2/3 CpH(g) + 5/3 CO2(g) + 2 CO(g) + 1/2 H2O(g)", "electronic energy, and free energy at 200, 300 and 400 °C with each gas at 1 bar, in eV": {"rev-vdW-DF2": [-6.64, -7.93, -8.19, -8.44], "r²SCAN+rVV10": [-6.44, -7.73, -7.98, -8.23], "optB88-vdW": [-6.75, -8.03, -8.29, -8.54], "RPBE": [-6.5, -7.79, -8.04, -8.3]}, "agreement": "The functionals agree on the sign at 300 °C, where they differ by up to 0.31 eV, or 4% of its mean size.", "by_other_methods": {"about": "Enthalpy at 298 K, partly from measurement. The gases and the solid's free atoms are in each method, in Gaussians, with rev-vdW-DF2's vibrations. The atoms condense by their elements' measured enthalpies of sublimation (CRC Handbook, 2000), and a compound forms from its elements in rev-vdW-DF2. It has no spin–orbit coupling, whose lowering of a heavy atom would put deposition further downhill. No rate or simulation uses it. Against the tabulated enthalpies of 12 reductions of gaseous halides and oxides by H₂, the mean absolute error was 0.46 eV (20% of the mean size) in ωB97M-V, 0.55 (23%) in ωB97M(2) and 0.35 (15%) in CCSD(T). So ωB97M-V missed our pass mark (0.5 eV and 15%). On the 26 reactions by which the slabs' methods were checked, the mean absolute error was 0.72 eV (21% of the mean size) in ωB97M-V, 0.85 (25%) in ωB97M(2) and 0.32 (9.4%) in CCSD(T). On the 3 that burn ligands, the mean absolute error was 1.68 eV (2.7% of the mean size) in ωB97M-V, 1.68 (2.7%) in ωB97M(2) and 0.32 (2.1%) in CCSD(T) (on the 1 that gave a value). No scored case had Rh or Ir.", "enthalpy_at_25_°C_eV": {"CCSD(T)": -7.74, "ωB97M-V": -8.05, "ωB97M(2)": -7.35}}}, "doses": [{"dose": "RhCp(CO)2", "sum": "RhCp(CO)2(g) → Rh(s) + 2/3 CpH(g) + 1/3 CCHCHCHC* + 2 CO(g)", "steps": [{"step": "RhCp(CO)2(g) → RhCp(CO)2*", "rev-vdW-DF2": [-3.17, 0.0, 3.7, 3.7, 3.7], "r²SCAN+rVV10": [-3.64, 0.0, 3.7, 3.7, 3.7], "optB88-vdW": [-3.18, 0.0, 3.7, 3.7, 3.7], "RPBE": [-1.42, 0.0, 3.7, 3.7, 3.7]}, {"step": "RhCp(CO)2* → RhCp(CO)* + CO*", "rev-vdW-DF2": [-0.6, 0.05, 12.2, 12.3, 12.4], "r²SCAN+rVV10": [-0.75, 0.04, 12.3, 12.4, 12.5], "optB88-vdW": [-0.46, 0.05, 12.2, 12.3, 12.4], "RPBE": [-0.03, 0.03, 12.4, 12.5, 12.5], "bonds_at_the_saddle": "Rh–C 2.53 Å", "log10_prefactor": 12.8}, {"step": "RhCp(CO)* → Rh(Cp)* + CO*", "rev-vdW-DF2": [0.0, 0.23, 10.4, 11.0, 11.4], "r²SCAN+rVV10": [0.11, 0.31, 9.5, 10.3, 10.8], "optB88-vdW": [-0.04, 0.14, 11.4, 11.8, 12.1], "RPBE": [-0.66, 0.0, 13.0, 13.1, 13.1], "bonds_at_the_saddle": "Rh–C 2.68 Å", "log10_prefactor": 13.0}, {"step": "Rh(Cp)* → Rh* + (Cp)*", "note": "Its top is the highest of several saddles.", "rev-vdW-DF2": [0.07, 0.71, 4.7, 5.9, 6.7], "r²SCAN+rVV10": [0.01, 0.66, 5.2, 6.3, 7.1], "optB88-vdW": [0.13, 0.76, 4.1, 5.4, 6.3], "RPBE": [0.69, 1.3, -1.6, 0.7, 2.3], "bonds_at_the_saddle": "Rh–C 2.08 Å", "log10_prefactor": 12.1}, {"step": "(Cp)* → CHCHCHCHCH*", "times": "1/3", "rev-vdW-DF2": [0.36, 1.14, 1.6, 3.6, 5.0], "r²SCAN+rVV10": [0.31, 1.17, 1.3, 3.3, 4.8], "optB88-vdW": [0.44, 1.2, 0.9, 3.0, 4.5], "RPBE": [0.47, 1.23, 0.6, 2.8, 4.3], "bonds_at_the_saddle": "C–C 1.99 Å", "log10_prefactor": 13.6}, {"step": "CHCHCHCHCH* → CHCHCHCHC* + H*", "times": "1/3", "rev-vdW-DF2": [-0.25, 0.33, 10.6, 11.1, 11.4], "r²SCAN+rVV10": [-0.31, 0.31, 10.8, 11.2, 11.5], "optB88-vdW": [-0.2, 0.38, 10.0, 10.6, 11.0], "RPBE": [-0.22, 0.37, 10.2, 10.7, 11.1], "bonds_at_the_saddle": "C–H 1.57 Å", "log10_prefactor": 13.9}, {"step": "CHCHCHCHC* → CCHCHCHC* + H*", "times": "1/3", "rev-vdW-DF2": [-0.23, 0.39, 10.6, 11.1, 11.6], "r²SCAN+rVV10": [-0.3, 0.35, 11.0, 11.5, 11.9], "optB88-vdW": [-0.21, 0.42, 10.2, 10.8, 11.3], "RPBE": [-0.27, 0.37, 10.8, 11.3, 11.7], "bonds_at_the_saddle": "C–H 1.50 Å", "log10_prefactor": 14.5}, {"step": "(Cp)* + H* → CpH*", "times": "2/3", "rev-vdW-DF2": [0.63, 0.9, 3.4, 5.1, 6.3], "r²SCAN+rVV10": [0.73, 0.96, 2.8, 4.7, 5.9], "optB88-vdW": [0.55, 0.93, 3.2, 4.9, 6.2], "RPBE": [0.53, 0.89, 3.6, 5.3, 6.4], "bonds_at_the_saddle": "C–H 1.48 Å", "log10_prefactor": 13.1}, {"step": "CpH* → CpH(g)", "times": "2/3", "rev-vdW-DF2": [2.29, 2.29, -6.0, -1.8, 1.1], "r²SCAN+rVV10": [2.66, 2.66, -9.9, -5.1, -1.7], "optB88-vdW": [2.19, 2.19, -4.9, -1.0, 1.8], "RPBE": [0.8, 0.8, 9.9, 11.3, 12.2], "log10_prefactor": 18.3}, {"step": "CO* → CO(g)", "times": "2", "rev-vdW-DF2": [2.1, 2.1, -5.7, -1.9, 0.7], "r²SCAN+rVV10": [2.3, 2.3, -7.8, -3.7, -0.8], "optB88-vdW": [2.0, 2.0, -4.6, -1.0, 1.5], "RPBE": [1.58, 1.58, -0.2, 2.7, 4.6], "log10_prefactor": 16.6}, {"step": "Rh* → Rh(s)", "reaction_energy_eV": {"rev-vdW-DF2": -1.55, "r²SCAN+rVV10": -1.62, "optB88-vdW": -1.47, "RPBE": -1.36}}]}, {"dose": "O2", "sum": "1/3 CCHCHCHC* + 23/12 O2(g) → 5/3 CO2(g) + 1/2 H2O(g)", "steps": [{"step": "O2(g) → O2*", "times": "23/12", "rev-vdW-DF2": [-1.7, 0.0, 5.2, 5.1, 5.1], "r²SCAN+rVV10": [-1.71, 0.0, 5.2, 5.1, 5.1], "optB88-vdW": [-1.73, 0.0, 5.2, 5.1, 5.1], "RPBE": [-0.92, 0.0, 5.2, 5.1, 5.1]}, {"step": "O2* → 2 O*", "times": "23/12", "rev-vdW-DF2": [-2.72, 0.09, 12.3, 12.4, 12.5], "r²SCAN+rVV10": [-2.93, 0.15, 11.6, 11.9, 12.0], "optB88-vdW": [-2.72, 0.08, 12.4, 12.5, 12.6], "RPBE": [-2.58, 0.11, 12.0, 12.2, 12.3], "bonds_at_the_saddle": "O–O 1.65 Å", "log10_prefactor": 13.2}, {"step": "CCHCHCHC* + O* → CCHCHCHCO*", "times": "1/3", "rev-vdW-DF2": [0.28, 1.66, -4.6, -1.5, 0.6], "r²SCAN+rVV10": [0.32, 1.81, -6.2, -2.8, -0.5], "optB88-vdW": [0.32, 1.68, -4.8, -1.7, 0.5], "RPBE": [0.29, 1.7, -5.0, -1.9, 0.4], "bonds_at_the_saddle": "C–O 1.89 Å", "log10_prefactor": 13.1}, {"step": "CCHCHCHCO* → CHCHCHC* + CO*", "times": "1/3", "rev-vdW-DF2": [-0.66, 0.7, 6.7, 8.0, 8.8], "r²SCAN+rVV10": [-0.68, 0.77, 6.0, 7.3, 8.3], "optB88-vdW": [-0.6, 0.71, 6.6, 7.9, 8.8], "RPBE": [-0.77, 0.53, 8.6, 9.5, 10.1], "bonds_at_the_saddle": "C–C 1.82 Å", "log10_prefactor": 14.1}, {"step": "CHCHCHC* → CCHCHC* + H*", "times": "1/3", "rev-vdW-DF2": [-0.25, 0.33, 10.8, 11.2, 11.5], "r²SCAN+rVV10": [-0.31, 0.3, 11.0, 11.4, 11.7], "optB88-vdW": [-0.21, 0.38, 10.2, 10.7, 11.1], "RPBE": [-0.23, 0.36, 10.4, 10.9, 11.3], "bonds_at_the_saddle": "C–H 1.57 Å", "log10_prefactor": 14.1}, {"step": "CCHCHC* + O* → CCHCHCO*", "times": "1/3", "rev-vdW-DF2": [0.0, 1.73, -4.7, -1.5, 0.8], "r²SCAN+rVV10": [0.07, 1.94, -6.9, -3.3, -0.8], "optB88-vdW": [-0.02, 1.65, -3.8, -0.8, 1.4], "RPBE": [-0.1, 1.61, -3.4, -0.4, 1.7], "bonds_at_the_saddle": "C–O 1.89 Å", "log10_prefactor": 13.8}, {"step": "CCHCHCO* → CHCHC* + CO*", "times": "1/3", "rev-vdW-DF2": [-0.43, 0.87, 4.9, 6.5, 7.6], "r²SCAN+rVV10": [-0.47, 0.92, 4.3, 6.0, 7.2], "optB88-vdW": [-0.42, 0.87, 4.9, 6.5, 7.6], "RPBE": [-0.56, 0.68, 6.9, 8.1, 9.0], "bonds_at_the_saddle": "C–C 1.80 Å", "log10_prefactor": 14.1}, {"step": "CHCHC* → CCHC* + H*", "times": "1/3", "rev-vdW-DF2": [0.23, 0.75, 6.4, 7.6, 8.4], "r²SCAN+rVV10": [0.19, 0.75, 6.4, 7.6, 8.4], "optB88-vdW": [0.32, 0.84, 5.5, 6.8, 7.8], "RPBE": [0.29, 0.81, 5.8, 7.1, 8.0], "bonds_at_the_saddle": "C–H 1.63 Å", "log10_prefactor": 14.2}, {"step": "CCHC* → CHC* + C*", "times": "1/3", "rev-vdW-DF2": [-0.02, 1.13, 2.1, 4.2, 5.6], "r²SCAN+rVV10": [-0.18, 1.13, 2.2, 4.2, 5.6], "optB88-vdW": [0.04, 1.13, 2.2, 4.2, 5.6], "RPBE": [0.07, 1.18, 1.6, 3.7, 5.2], "bonds_at_the_saddle": "C–C 2.15 Å", "log10_prefactor": 14.1}, {"step": "CHC* → CH* + C*", "times": "1/3", "rev-vdW-DF2": [-0.45, 0.87, 3.6, 5.2, 6.3], "r²SCAN+rVV10": [-0.57, 0.85, 3.9, 5.4, 6.5], "optB88-vdW": [-0.45, 0.86, 3.7, 5.2, 6.3], "RPBE": [-0.42, 0.87, 3.6, 5.1, 6.3], "bonds_at_the_saddle": "C–C 2.29 Å", "log10_prefactor": 12.8}, {"step": "CH* + O* → HCO*", "times": "1/3", "rev-vdW-DF2": [0.4, 1.68, -4.6, -1.5, 0.7], "r²SCAN+rVV10": [0.52, 1.84, -6.3, -2.9, -0.4], "optB88-vdW": [0.36, 1.69, -4.6, -1.5, 0.7], "RPBE": [0.28, 1.66, -4.4, -1.3, 0.9], "bonds_at_the_saddle": "C–O 1.81 Å", "log10_prefactor": 13.3}, {"step": "HCO* → CO* + H*", "times": "1/3", "rev-vdW-DF2": [-1.08, 0.34, 10.3, 10.8, 11.2], "r²SCAN+rVV10": [-1.15, 0.31, 10.7, 11.2, 11.5], "optB88-vdW": [-1.01, 0.39, 9.8, 10.4, 10.9], "RPBE": [-1.15, 0.35, 10.2, 10.8, 11.2], "bonds_at_the_saddle": "C–H 1.19 Å", "log10_prefactor": 13.9}, {"step": "C* + O* → CO*", "times": "2/3", "rev-vdW-DF2": [-0.96, 1.84, -6.1, -2.7, -0.3], "r²SCAN+rVV10": [-0.79, 2.03, -8.2, -4.4, -1.8], "optB88-vdW": [-1.0, 1.84, -6.1, -2.7, -0.3], "RPBE": [-1.24, 1.8, -5.7, -2.4, 0.0], "bonds_at_the_saddle": "C–O 1.86 Å", "log10_prefactor": 13.5}, {"step": "CO* + O* → CO2*", "times": "5/3", "rev-vdW-DF2": [0.95, 1.43, -2.1, 0.6, 2.5], "r²SCAN+rVV10": [1.12, 1.54, -3.2, -0.3, 1.7], "optB88-vdW": [0.86, 1.39, -1.6, 1.0, 2.9], "RPBE": [0.38, 1.36, -1.2, 1.3, 3.1], "bonds_at_the_saddle": "O–C 1.78 Å", "log10_prefactor": 13.2}, {"step": "CO2* → CO2(g)", "times": "5/3", "rev-vdW-DF2": [0.17, 0.17, 12.3, 12.4, 12.5], "r²SCAN+rVV10": [0.27, 0.27, 11.3, 11.6, 11.8], "optB88-vdW": [0.23, 0.23, 11.7, 11.9, 12.1], "RPBE": [-0.11, 0.0, 13.0, 13.1, 13.1], "log10_prefactor": 14.0}, {"step": "H* + O* → OH*", "rev-vdW-DF2": [0.29, 1.29, 0.6, 2.9, 4.5], "r²SCAN+rVV10": [0.29, 1.4, -0.6, 1.9, 3.7], "optB88-vdW": [0.25, 1.3, 0.4, 2.8, 4.4], "RPBE": [0.3, 1.27, 0.8, 3.1, 4.7], "bonds_at_the_saddle": "O–H 1.36 Å", "log10_prefactor": 14.2}, {"step": "2 OH* → H2O* + O*", "times": "1/2", "rev-vdW-DF2": [-0.26, 0.11, 12.1, 12.2, 12.2], "r²SCAN+rVV10": [-0.11, 0.26, 10.5, 10.9, 11.1], "optB88-vdW": [-0.26, 0.11, 12.1, 12.2, 12.2], "RPBE": [-0.53, 0.0, 13.0, 13.1, 13.1], "bonds_at_the_saddle": "O–H 1.32 Å, H–O 1.14 Å", "log10_prefactor": 13.2}, {"step": "H2O* → H2O(g)", "times": "1/2", "rev-vdW-DF2": [0.5, 0.5, 10.1, 10.8, 11.3], "r²SCAN+rVV10": [0.64, 0.64, 8.6, 9.6, 10.2], "optB88-vdW": [0.51, 0.51, 10.0, 10.7, 11.2], "RPBE": [0.08, 0.08, 13.0, 13.1, 13.1], "log10_prefactor": 15.2}]}]}, "competing_reactions": {"fastest_steps_of_each_reactant_and_ligand": {"RhCp(CO)2*": [{"step": "RhCp(CO)2* → RhCp(CO)* + CO*", "values": "as above"}, {"step": "RhCp(CO)2* → Rh(cyclo[CCHCHCHCH])(CO)2* + H*", "rev-vdW-DF2": [-0.88, 0.53, 8.7, 9.4, 9.8], "r²SCAN+rVV10": [-1.12, 0.44, 9.7, 10.2, 10.5], "optB88-vdW": [-0.66, 0.75, 6.4, 7.4, 8.2], "RPBE": [-0.12, 1.17, 2.0, 3.8, 5.1], "bonds_at_the_saddle": "C–H 1.58 Å", "log10_prefactor": 14.0}, {"step": "RhCp(CO)2* → Rh(CO)2* + (Cp)*", "note": "Its top is the highest of several saddles.", "rev-vdW-DF2": [-0.84, 0.44, 8.4, 9.1, 9.6], "r²SCAN+rVV10": [-1.05, 0.42, 8.6, 9.3, 9.8], "optB88-vdW": [-0.68, 0.44, 8.4, 9.2, 9.7], "RPBE": [-0.24, 0.63, 6.4, 7.5, 8.2], "bonds_at_the_saddle": "Rh–C 2.20 Å", "log10_prefactor": 13.0}, {"step": "RhCp(CO)2* → RhCp(CO)2(g)", "rev-vdW-DF2": [3.17, 3.17, -15.2, -9.4, -5.4], "r²SCAN+rVV10": [3.64, 3.64, -20.1, -13.5, -8.9], "optB88-vdW": [3.18, 3.18, -15.2, -9.4, -5.4], "RPBE": [1.42, 1.42, 3.6, 6.1, 7.8], "log10_prefactor": 18.5}], "O2*": [{"step": "O2* → 2 O*", "values": "as above"}, {"step": "O2* → O2(g)", "rev-vdW-DF2": [1.7, 1.7, -1.0, 2.1, 4.2], "r²SCAN+rVV10": [1.71, 1.71, -1.1, 2.0, 4.1], "optB88-vdW": [1.73, 1.73, -1.3, 1.8, 3.9], "RPBE": [0.92, 0.92, 7.3, 8.9, 10.0], "log10_prefactor": 17.0}], "NH3*": [{"step": "NH3* → NH3(g)", "rev-vdW-DF2": [1.14, 1.14, 4.3, 6.2, 7.5], "r²SCAN+rVV10": [1.26, 1.26, 3.0, 5.1, 6.5], "optB88-vdW": [1.13, 1.13, 4.4, 6.2, 7.5], "RPBE": [0.59, 0.59, 10.1, 11.0, 11.6], "log10_prefactor": 16.2}, {"step": "NH3* + O* → NH2* + OH*", "rev-vdW-DF2": [0.42, 1.04, 2.2, 4.0, 5.2], "r²SCAN+rVV10": [0.34, 1.04, 2.1, 3.9, 5.2], "optB88-vdW": [0.44, 1.03, 2.2, 4.0, 5.3], "RPBE": [0.59, 1.06, 1.9, 3.7, 5.0], "bonds_at_the_saddle": "N–H 2.11 Å, H–O 0.99 Å", "log10_prefactor": 13.1}, {"step": "NH3* + NH* → 2 NH2*", "rev-vdW-DF2": [0.42, 1.15, 1.4, 3.3, 4.6], "r²SCAN+rVV10": [0.39, 1.19, 1.0, 2.9, 4.3], "optB88-vdW": [0.41, 1.15, 1.4, 3.3, 4.6], "RPBE": [0.48, 1.18, 1.1, 3.1, 4.4], "bonds_at_the_saddle": "N–H 1.21 Å, H–N 1.38 Å", "log10_prefactor": 13.4}, {"step": "NH3* → NH2* + H*", "rev-vdW-DF2": [0.13, 1.37, -0.7, 1.6, 3.2], "r²SCAN+rVV10": [0.05, 1.38, -0.8, 1.5, 3.1], "optB88-vdW": [0.19, 1.42, -1.3, 1.1, 2.7], "RPBE": [0.29, 1.52, -2.3, 0.2, 2.0], "bonds_at_the_saddle": "N–H 1.43 Å", "log10_prefactor": 13.6}], "(Cp)*": [{"step": "(Cp)* → cyclo[CCHCHCHCH]* + H*", "rev-vdW-DF2": [0.69, 1.13, 2.8, 4.7, 6.0], "r²SCAN+rVV10": [0.66, 1.16, 2.6, 4.5, 5.9], "optB88-vdW": [0.74, 1.19, 2.3, 4.2, 5.6], "RPBE": [0.74, 1.19, 2.3, 4.2, 5.6], "bonds_at_the_saddle": "C–H 1.71 Å", "log10_prefactor": 14.7}, {"step": "(Cp)* → CHCHCHCHCH*", "values": "as above"}, {"step": "(Cp)* + O* → cyclo[CCHCHCHCH]* + OH*", "rev-vdW-DF2": [0.98, 1.73, -3.6, -0.7, 1.5], "r²SCAN+rVV10": [0.95, 1.82, -4.6, -1.4, 0.8], "optB88-vdW": [1.0, 1.76, -4.0, -0.9, 1.2], "RPBE": [1.04, 1.77, -4.0, -1.0, 1.2], "bonds_at_the_saddle": "C–H 1.57 Å, H–O 1.13 Å", "log10_prefactor": 14.6}], "CO*": [{"step": "CO* → CO(g)", "values": "as above"}, {"step": "CO* → C* + O*", "rev-vdW-DF2": [0.96, 2.8, -16.9, -11.8, -8.2], "r²SCAN+rVV10": [0.79, 2.83, -17.2, -12.1, -8.4], "optB88-vdW": [1.0, 2.84, -17.4, -12.2, -8.5], "RPBE": [1.24, 3.04, -19.5, -13.9, -10.0], "bonds_at_the_saddle": "C–O 1.86 Å", "log10_prefactor": 12.8}]}, "the_precursor_alone": {"about": "One dose and purge of the precursor on the clean face at 400 °C, in rev-vdW-DF2's simulation.", "gases_given_off_less_taken_up_per_nm2": {"CO(g)": 8.8, "RhCp(CO)2(g)": -4.4, "H2(g)": 3.8, "CpH(g)": 0.42, "C2H2(g)": 0.018}, "left_on_each_nm2": {"CCHCHCHC*": 3.7, "CCHCHC*": 0.29}, "one_of_its_routes": "RhCp(CO)2(g) → Rh(s) + CCHCHCHC* + 2 CO(g) + H2(g)", "steps": [{"step": "RhCp(CO)2(g) → RhCp(CO)2*", "values": "as above"}, {"step": "RhCp(CO)2* → RhCp(CO)* + CO*", "values": "as above"}, {"step": "RhCp(CO)* → Rh(Cp)* + CO*", "values": "as above"}, {"step": "Rh(Cp)* → Rh* + (Cp)*", "values": "as above"}, {"step": "(Cp)* → cyclo[CCHCHCHCH]* + H*", "values": "as above"}, {"step": "cyclo[CCHCHCHCH]* → CHCHCHCHC*", "rev-vdW-DF2": [-0.57, 0.85, 4.3, 5.8, 6.9], "r²SCAN+rVV10": [-0.67, 0.87, 4.1, 5.6, 6.7], "optB88-vdW": [-0.51, 0.9, 3.8, 5.4, 6.5], "RPBE": [-0.5, 0.89, 3.9, 5.4, 6.6], "bonds_at_the_saddle": "C–C 1.98 Å", "log10_prefactor": 13.3}, {"step": "CHCHCHCHC* → CCHCHCHC* + H*", "values": "as above"}, {"step": "CO* → CO(g)", "times": "2", "values": "as above"}, {"step": "2 H* → H2*, with no saddle by assumption", "note": "Many starts of H2* fell apart as they relaxed on the learned potential PET-MAD, so the simulation lets it split and rejoin with no saddle, beside any path that has one. DFT didn't test that.", "reaction_energy_eV": {"rev-vdW-DF2": 0.57, "r²SCAN+rVV10": 0.62, "optB88-vdW": 0.53, "RPBE": 0.53}}, {"step": "H2* → H2(g)", "rev-vdW-DF2": [0.47, 0.47, 9.4, 10.2, 10.7], "r²SCAN+rVV10": [0.65, 0.65, 7.4, 8.6, 9.3], "optB88-vdW": [0.39, 0.39, 10.3, 10.9, 11.3], "RPBE": [0.22, 0.22, 12.0, 12.3, 12.6], "log10_prefactor": 14.3}, {"step": "Rh* → Rh(s)", "values": "as above"}]}, "by_thermodynamics": {"about": "Each reactant's most favourable overall reaction by itself or with the film, whatever its rate, among the calculated solids and this network's gases, by rev-vdW-DF2's free energy at 300 °C.", "RhCp(CO)2": {"reaction": "RhCp(CO)2(g) → Rh(s) + 19/4 C(s) + CO2(g) + 5/4 CH4(g)", "electronic energy, and free energy at 200, 300 and 400 °C with each gas at 1 bar, in eV": {"rev-vdW-DF2": [-3.49, -3.92, -4.01, -4.08], "r²SCAN+rVV10": [-3.61, -4.04, -4.12, -4.2], "optB88-vdW": [-3.52, -3.95, -4.04, -4.11], "RPBE": [-2.49, -2.91, -3.0, -3.07]}, "agreement": "The functionals agree on the sign at 300 °C, where they differ by up to 1.12 eV, or 30% of its mean size."}, "O2": {"reaction": "Rh(s) + O2(g) → RhO2(s)", "electronic energy, and free energy at 200, 300 and 400 °C with each gas at 1 bar, in eV": {"rev-vdW-DF2": [-2.83, -1.84, -1.65, -1.45], "r²SCAN+rVV10": [-3.03, -2.04, -1.85, -1.66], "optB88-vdW": [-3.05, -2.07, -1.87, -1.68], "RPBE": [-1.83, -0.85, -0.65, -0.46]}, "agreement": "The functionals agree on the sign at 300 °C, where they differ by up to 1.22 eV, or 81% of its mean size."}, "NH3": {"reaction": "NH3(g) → 3/2 H2(g) + 1/2 N2(g)", "electronic energy, and free energy at 200, 300 and 400 °C with each gas at 1 bar, in eV": {"rev-vdW-DF2": [0.84, -0.01, -0.12, -0.24], "r²SCAN+rVV10": [0.99, 0.14, 0.03, -0.09], "optB88-vdW": [0.77, -0.08, -0.19, -0.31], "RPBE": [0.8, -0.05, -0.16, -0.28]}, "agreement": "The functionals disagree on the sign at 300 °C, where they differ by up to 0.22 eV, or 176% of its mean size."}}, "decomposition_in_the_gas": {"method": "Single points in Gaussian bases in our DFT code, on PBE0-D3(BJ) structures, for the single steps that a search with the learned potential OrbMol-v2 found likeliest. Saddles have transition-state theory's rates, and bonds that break without one a ceiling, from rejoining at every collision. The rates are for 10 Pa of the vapour in 100 Pa of N2, and are forward ones alone, so less is lost where the products rejoin. Surfaces, chains and routes of several steps aren't counted, and can be far faster. Against 5 measured rates of silanes' and aluminium alkyls' eliminations at high pressure, the rates were off by a mean factor of 18.1 in ωB97M-V, 19.8 in PBE0-D3(BJ) and 86.0 in r²SCAN-D4. As free-energy barriers, in ωB97M-V, 8 differences between them of over 0.2 eV (0.68 on average) were 29% off, and 100% had the right sign. So ωB97M-V missed our pass mark (tenfold, with differences under 50% off and 85% right in sign). No transition metal's rate was checked, nor the slowing at low pressure. These rates aren't in the simulation.", "RhCp(CO)2": {"fastest_at_400_°C": "RhCp(CO)2 → RhCp(CO) + CO", "log10 of a ceiling on the calculated channels' forward rate per second at 200, 300 and 400 °C": {"ωB97M-V": [-5.1, -1.1, 1.8], "PBE0-D3(BJ)": [-8.3, -3.7, -0.5], "r²SCAN-D4": [-9.8, -5.0, -1.6], "ωB97M(2)": [-7.9, -3.4, -0.2], "CCSD(T)": [-7.0, -2.6, 0.5]}}, "O2": {"fastest_at_400_°C": "O2 → 2 O", "log10 of a ceiling on the calculated channels' forward rate per second at 200, 300 and 400 °C": {"ωB97M-V": [-48.3, -38.7, -32.0], "PBE0-D3(BJ)": [-49.1, -39.4, -32.5], "r²SCAN-D4": [-51.4, -41.2, -34.1], "ωB97M(2)": [-47.9, -38.4, -31.7], "CCSD(T)": [-45.8, -36.6, -30.2]}}, "NH3": {"fastest_at_400_°C": "NH3 → NH2 + H", "log10 of a ceiling on the calculated channels' forward rate per second at 200, 300 and 400 °C": {"ωB97M-V": [-38.2, -29.6, -23.6], "PBE0-D3(BJ)": [-36.8, -28.6, -22.7], "r²SCAN-D4": [-36.3, -28.1, -22.3], "ωB97M(2)": [-38.4, -29.8, -23.8], "CCSD(T)": [-37.9, -29.4, -23.5]}}}}, "simulated_growth": {"about": "Simulated every 25 °C. Growth is the metal's atoms a nm² in the last cycle, and counts from 0.15. It's unlimited, as in chemical vapour deposition, if it's over 30 or if a dose of the precursor by itself still deposits over a quarter as much after 200 to 1,900 s of it, on the shared steps, which lack any traps or routes that this cycle's add. That deposit may then still be changing, by tenfold or more. What one reactant deposits otherwise is named at about that share, and etching is a net loss of the metal. Such rates assume an endless supply of gas. Self-limited growth needn't be saturated, since the cycle may clear the residues that stop a reactant by itself. A window is where growth is self-limited, the metal's share of the deposit is within 9 at.% of the film's, the precursor doesn't go on depositing with its residues, and no foreign solid is named. One is named only if it's favoured at the end of every dose (in unlimited growth, of the precursor's), among the elements and the incomplete set of compounds, nearly all binary, that were calculated. The face also has to hold over one atom a nm² of each of its foreign elements, even if only in whole ligands, so a solid may be favoured within a window too. Of several, the one that gains most for each of its atoms is named, though another may be more stable. Where the cycles swing, and no solid passes that test in all of them, one that passes it in over half of them is named. Wherever growth passed those tests as self-limited, up to five cycles were also run with the precursor's dose 100 times as long, and likewise with that of any co-reactant with Al or Zn. The precursor's part of a deposit is its metal, and that co-reactant's is all the rest. Unless that part was then under 4.5 atoms a nm², or under 7.5 times the usual growth, whole runs followed with the dose 10 and 100 times as long, and one that swings gives its mean. A rise from one length to the next is steep if each usual dose's length adds over 0.15 atoms a nm², and over a quarter of the usual growth. Growth doesn't count as self-limited where that part passes 45 atoms a nm² (80 for the precursor on a metal, with a co-reactant of Si or B, or with one of Al or Zn where the precursor alone deposits under 0.15) with or after a steep rise, even if it then levels off. Where the hundredfold dose gave under 45, but over 13.5 and over 22.5 times the usual growth, a dose 1,000 times as long was run too, which counts only if its own rise is steep. All those runs start from the clean face, which a longer dose can poison sooner, so a rise can be missed. The amounts are given up to 400 °C, and not for the further runs. All four functionals put every checked deposition from a halide, a carbonyl or RuO4 too far uphill, by about half of its enthalpy's mean size, so a lack of growth, or etching, may be false even where they agree.", "doubt": "The precursor's carbon has no sink in the model's main runs, so any that stays shuts the face, and limits the growth by assumption. A lack of deposition by the precursor alone, or a window's upper end, is therefore no sign that it's stable. In the other limit, if its carbon can also become graphite with no barrier, which may be too easy, the precursor alone first goes on depositing at 400 °C in rev-vdW-DF2. Only bare C atoms and chains become graphite, so any other fragments can jam the face, and delay that by over 100 K. RhO2 leaves as fast as its vapour pressure in the model allows at 350 to 400 °C in RPBE. That rate is an upper bound, and the pressure can be several powers of ten off, so any etching, onset or end of growth there is unsure.", "rev-vdW-DF2": {"outcomes": {"50 to 75 °C": "no growth of Rh, with solid C favoured", "100 to 125 °C": "self-limited growth, with solid C favoured", "150 to 650 °C": "self-limited growth"}, "°C": [100, 150, 200, 250, 300, 350, 400], "Rh in a cycle": [1.0, 5.0, 11, 10, 8.4, 6.2, 4.4], "Rh from the precursor alone, with no sink for its carbon": [0.02, 0, 0, 0, 0, 0, 0], "Rh from the precursor alone, if its residues can form solids, and its carbon graphite, with no barrier": [0.02, 0, 0, 0, 0, 0.008, 0.45], "C left in broken ligands by its first dose": [4.9, 9.7, 20, 20, 20, 20, 20], "at_75_°C_where_the_cycles_give_no_growth": {"left_on_each_nm2": {"O*": 14, "CCHC*": 3.8, "RhO(Cp)*": 0.88}, "most_limiting_step": "The face is still slowly filling with C and O, of which the doses remove less than they bring."}}, "r²SCAN+rVV10": {"outcomes": {"50 °C": "no growth of Rh, with solid Rh2O3 favoured", "75 to 125 °C": "no growth of Rh, with solid C favoured", "150 to 200 °C": "self-limited growth, with solid C favoured", "225 to 650 °C": "self-limited growth"}, "°C": [100, 150, 200, 250, 300, 350, 400], "Rh in a cycle": [0, 0.61, 4.7, 11, 10, 9.1, 6.8], "Rh from the precursor alone, with no sink for its carbon": [0, 0.028, 0, 0, 0, 0, 0], "Rh from the precursor alone, if its residues can form solids, and its carbon graphite, with no barrier": [0, 0.028, 0, 0, 0, 0, 0.37], "C left in broken ligands by its first dose": [4.1, 7.7, 10, 20, 20, 20, 20], "at_125_°C_where_the_cycles_give_no_growth": {"left_on_each_nm2": {"O*": 14, "CCHC*": 4.2, "CCHCHC*": 0.71, "RhO(Cp)*": 0.2}, "most_limiting_step": "None was confirmed. Making Rh(Cp)* → Rh* + (Cp)* ten times faster both ways raises the growth a few cycles later from 0.0072 to 0.018, the most of 19 tried that pile up no residue, but that gain fades. Over the last 20 of 200 more cycles the mean growth is 0.00012 with that haste, and 0.00044 without. No other step was followed so long."}}, "optB88-vdW": {"outcomes": {"50 to 75 °C": "no growth of Rh, with solid C favoured", "100 °C": "self-limited growth, with solid C favoured", "125 to 650 °C": "self-limited growth"}, "°C": [100, 150, 200, 250, 300, 350, 400], "Rh in a cycle": [1.7, 8.1, 11, 9.1, 7.5, 6.0, 4.4], "Rh from the precursor alone, with no sink for its carbon": [0.024, 0, 0, 0, 0, 0, 0], "Rh from the precursor alone, if its residues can form solids, and its carbon graphite, with no barrier": [0.024, 0, 0, 0, 0, 0.0084, 0.31], "C left in broken ligands by its first dose": [1.4, 14, 20, 20, 20, 20, 20], "at_75_°C_where_the_cycles_give_no_growth": {"left_on_each_nm2": {"O*": 13, "CCHC*": 4.5, "RhO(Cp)*": 0.52}}}, "RPBE": {"outcomes": {"50 to 175 °C": "no growth of Rh, with solid C favoured", "200 °C": "self-limited growth, with solid C favoured", "225 to 425 °C": "self-limited growth", "450 to 650 °C": "etching"}, "°C": [100, 150, 200, 250, 300, 350, 400], "Rh in a cycle": [0, 0, 1.4, 3.5, 3.9, 4.1, 2.8], "Rh from the precursor alone, with no sink for its carbon": [0.016, 0.0086, 0, 0, 0, 0, 0], "Rh from the precursor alone, if its residues can form solids, and its carbon graphite, with no barrier": [0.016, 0.0086, 0, 0, 0.029, 0.75, 3.8], "C left in broken ligands by its first dose": [1.0, 8.2, 11, 13, 13, 13, 13], "at_175_°C_where_the_cycles_give_no_growth": {"left_on_each_nm2": {"O*": 8.3, "RhO(Cp)*": 3.1}, "most_limiting_step": "The face is still slowly filling with C and O, of which the doses remove less than they bring."}}, "rev-vdW-DF2, if every adsorbate crowds every other": {"50 to 75 °C": "no growth of Rh, with solid RhO2 favoured", "100 to 300 °C": "no growth of Rh, with solid C favoured", "325 to 350 °C": "self-limited growth, with solid C favoured", "375 to 650 °C": "self-limited growth"}}, "one_simulated_cycle": {"about": "Cycle 3 of rev-vdW-DF2's simulation at 275 °C, on each nm². Only the largest amounts are given.", "doses": [{"dose": "RhCp(CO)2", "gases_given_off_less_taken_up": {"CO(g)": 10, "CO2(g)": 9.8, "RhCp(CO)2(g)": -9.4, "CpH(g)": 5.3, "H2(g)": 1.6, "H2O(g)": 0.25}, "left_after_its_purge": {"CCHCHCHC*": 3.0, "O*": 2.2, "CCHCHC*": 1.1}}, {"dose": "O2", "gases_given_off_less_taken_up": {"O2(g)": -27, "CO2(g)": 19, "H2O(g)": 4.1, "H2(g)": 1.4}, "left_after_its_purge": {"O*": 13}}, {"dose": "NH3", "gases_given_off_less_taken_up": {"O2(g)": 0.018}, "left_after_its_purge": {"O*": 13}}]}, "simulated_window_up_to_400_°C": {"rev-vdW-DF2": "150 to 400 °C", "r²SCAN+rVV10": "225 to 400 °C", "optB88-vdW": "125 to 400 °C", "RPBE": "225 to 400 °C", "agreement": "All have one, and share 225 to 400 °C.", "rev-vdW-DF2, if every adsorbate crowds every other": "375 to 400 °C", "rev-vdW-DF2, if the steps whose tops weren't found have no barrier": "150 to 400 °C", "what the precursor's own deposition leaves of each window if its carbon can also become graphite with no barrier": {"rev-vdW-DF2": "150 to 400 °C", "r²SCAN+rVV10": "225 to 400 °C", "optB88-vdW": "125 to 400 °C", "RPBE": "225 to 350 °C"}, "caveat": "Within rev-vdW-DF2's window, a long dose of the precursor by itself favours solid C. It might go on decomposing on that solid, which the model can't show, so a real window may end far lower.", "solids_within_a_cycle": "At 275 °C rev-vdW-DF2 favours solid C after RhCp(CO)2, by 0.89 eV an atom; and RhO2 after O2, by 0.39 eV an atom; and RhO2 after NH3, by 0.39 eV an atom. The model keeps such atoms on top, for another dose to remove, so a real film may be less pure, or that solid.", "self-limited growth, without the window's other conditions": {"rev-vdW-DF2": "100 to 400 °C", "r²SCAN+rVV10": "150 to 400 °C", "optB88-vdW": "100 to 400 °C", "RPBE": "200 to 400 °C"}}}